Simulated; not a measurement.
{"formula": "KGa2VO6", "space_group": "C2/c", "property": "refractive index and optical absorption", "method": {"name": "r²SCAN by independent particles, moved to HSE06's gap, without excitons, local fields, phonons or spin–orbit coupling", "program": "dft", "known_error": "In our tests on 54 crystals with direct gaps over 1.2 eV, it missed the refractive index measured below the gap by 3% on average, while Abbe numbers were about a quarter too high, and absorption near the edge was often only half the measured."}, "notes": ["The onsets share the error of HSE06's gap. In our tests on 35 oxides of early transition metals to which it gave over 4 eV, HSE06's gap was always wider than the measured one, mostly an edge of absorption, by 1.0 eV on average.", "Coordinates of k are in the reciprocal axes of the conventional cell.", "The remaining notes are on the crystal's structure and ground state.", "In a chromate or an alkali metal's vanadate, the gap in r²SCAN can be too wide, as four were by 15 to 23% in our tests."], "values": {"refractive_index_at_long_wavelengths": 1.82, "electronic_permittivity": 3.33, "refractive_index_at_589_nm": 1.87, "refractive_index_at_589_nm_by_polarisation": {"at 35° from a": 1.86, "along b": 1.87, "at 11° from c": 1.87}, "birefringence_at_long_wavelengths": 0.014, "birefringence_at_589_nm": 0.012, "abbe_number": 28, "onset_of_direct_absorption_at_1_per_μm_eV": 4.77, "onset_above_band_gap_eV": 0.19, "onset_of_direct_absorption_at_10_per_μm_eV": 5.04, "direct_absorption_at_589_nm_per_μm": 0, "efficiency_of_an_ideal_solar_cell_0.5_μm_thick_by_direct_absorption_percent": 0.0}, "structure": {"cell": {"a": 8.92, "b": 11.518, "c": 6.122, "beta": 113.38}, "sites": [["K", "4e", 0, 0.1039, 0.25], ["Ga", "8f", 0.1257, 0.4262, 0.1535], ["V", "4e", 0, 0.8017, 0.25], ["O", "8f", 0.0801, 0.2769, 0.0056], ["O", "8f", 0.1205, 0.4494, 0.4552], ["O", "8f", 0.1425, 0.1052, 0.7254]], "relaxed_in": "r²SCAN", "starting_structure": "a calculated one from the Alexandria database"}, "ground_state": {"method": "r²SCAN", "program": "dft", "energy_above_hull_meV_per_atom": 59, "magnetic_order": "none"}, "notes_on_the_results": {"notes": ["Every transition is moved up by 1.23 eV, which makes the least direct gap 4.61 eV, as in HSE06. The band gap in HSE06 is 4.58 eV, and without phonons nothing is absorbed between the two.", "The transition across r²SCAN's least direct gap, at the zone-boundary point k = (0, 1, 0), is weak: its Kane energy 2|p|²/m is 0.12 eV, as a mean over polarisations. The first transition at that point whose mean Kane energy is 1 eV or more lies 0.65 eV higher.", "Some polarisation reaches 1 per μm at 4.62 eV, and at 4.85 eV all of them do, a spread of 0.23 eV. The first polarisation lies perpendicular to the ab plane and the last along b, 90° apart.", "Up to 12 eV, the mean ε₂, smoothed by 0.1 eV, has peaks of 3.0 at 5.6 eV, 4.2 at 7.3 eV and 3.3 at 8.7 eV."]}, "run_times": {"this_property": ["HSE06 single point with band energies (20 atoms, 3×3×3 k-mesh, bands at 7 k-points): 24 s on 16 vCPUs (Intel Xeon).", "r²SCAN single point with independent-particle optics (20 atoms, 60 k-points, 30-point k-mesh for the optics, 156 bands, k·p interpolation between the k-points): 1.8 min on 4 vCPUs (Intel Xeon).", "r²SCAN single point with independent-particle optics (20 atoms, 60 k-points, 1 k-point for the optics, 42 empty bands): 42 s on 4 vCPUs (Intel Xeon).", "Together these used 16 vCPU-minutes."]}}